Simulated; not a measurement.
{"formula": "Lu3Mn3Ga2Si", "space_group": "P-62m", "property": "altermagnetism and spin splitting", "method": {"name": "r²SCAN", "program": "dft", "known_error": "Its classing of a given order agreed with a second analysis for all 137 antiferromagnets in our tests, so it is as sure as the calculated order and structure."}, "notes": ["The remaining notes are on the crystal's structure and ground state.", "r²SCAN can give a metal moments that are too large, or that the real one lacks, and can choose the wrong order.", "r²SCAN's large moments on Mn made several metals' volumes over 5% too large in our tests."], "caution": "The crystal's structure or ground state is in some doubt; see the notes after the results.", "values": {"is_altermagnet": false, "largest_spin_moment_within_a_sphere_μB": 3.75}, "structure": {"cell": {"a": 6.936, "c": 4.05}, "sites": [["Lu", "3f", 0.4168, 0, 0], ["Mn", "3g", 0.7682, 0, 0.5], ["Ga", "2d", "1/3", "2/3", 0.5], ["Si", "1a", 0, 0, 0]], "relaxed_in": "r²SCAN", "starting_structure": "a measured one from the Crystallography Open Database"}, "ground_state": {"method": "r²SCAN", "program": "dft", "energy_above_hull_meV_per_atom": 14, "magnetic_order": "antiferromagnetic"}, "notes_on_the_results": {"notes": ["In the calculated order, spins are opposed in 2/3 of the Mn–Mn pairs at 2.78 Å. The real crystal's pattern can be another.", "It isn't an altermagnet, since a translation takes one spin's atoms to the other's, which makes the two spins' bands the same at every k-point. None of the orders that were searched is one.", "The remaining notes are on the crystal's structure and ground state.", "A non-collinear magnetic order, of which none was calculated, is likely to be lower.", "In its magnetic order, a distortion strains the crystal by up to 0.4% and shifts atoms by up to 0.03 Å, which is averaged out in the structure that is given."]}}